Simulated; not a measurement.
{"formula": "CsKCaF4", "space_group": "I4mm", "property": "effective masses", "method": {"name": "r²SCAN without spin–orbit coupling or phonons, as the bare bands' conductivity masses, averaged over each edge's carriers at 300 K", "program": "The DFT code and BoltzTraP2 26.3.1", "known_error": "We have no test on bands as narrow as its holes', whose masses depend strongly on the functional, and whose real carriers often hop as small polarons, while in our tests the electrons' masses of 12 semiconductors were 8% off HSE06's."}, "notes": ["A carrier's mass is the harmonic mean over directions.", "The distance to the next band is the least at one k-point, among the states within 0.1 eV of the edge.", "Coordinates of k are in the reciprocal axes of the conventional cell.", "The remaining notes are on the crystal's structure and ground state.", "The gap of a halide in r²SCAN is typically 25 to 35% too narrow, by our tests."], "structure": {"cell": {"a": 4.435, "c": 14.204}, "sites": [["Cs", "2a", 0, 0, 0], ["K", "2a", 0, 0, 0.2931], ["Ca", "2a", 0, 0, 0.6509], ["F", "2a", 0, 0, 0.49], ["F", "2a", 0, 0, 0.8061], ["F", "4b", 0, 0.5, 0.1592]], "relaxed_in": "r²SCAN", "starting_structure": "a calculated one from the Alexandria database"}, "values": {"electron_mass_mₑ": 0.55, "electron_masses_by_direction_mₑ": {"in the ab plane": 0.52, "along c": 0.6}, "electron_density_of_states_mass_mₑ": 0.54, "effective_density_of_conduction_states_at_300_K_per_cm3": 1e+19, "conduction_bottom_at": "Γ", "distance_to_the_next_conduction_band_eV": 1.33, "hole_mass_mₑ": 12, "hole_masses_by_direction_mₑ": {"in the ab plane": 16, "along c": 8.6}, "hole_density_of_states_mass_mₑ": 25, "effective_density_of_valence_states_at_300_K_per_cm3": 3.1e+21, "valence_top_at": "near k = (0.24, 0, 0)", "distance_to_the_next_valence_band_eV": 0.0}, "ground_state": {"method": "r²SCAN", "program": "dft", "energy_above_hull_meV_per_atom": 46, "magnetic_order": "none"}, "run_times": {"this_property": ["r²SCAN single point with band energies, 4 runs (7 atoms, 75 k-points): from 6 s (bands at 1 k-point) to 33 s (bands at 241 k-points) on 4 vCPUs (Intel Xeon), summing to 75 s.", "r²SCAN single point with band energies, 2 runs (7 atoms, 75 k-points, bands at 320 k-points): 8 to 9 s each on 16 vCPUs (Intel Xeon).", "BoltzTraP2, band interpolation and Boltzmann transport (7 atoms, 6 bands, 499 irreducible k-points): 9 s on 4 vCPUs (AMD EPYC).", "Together these used 10 vCPU-minutes."]}}